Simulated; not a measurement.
{"film": "amorphous Ga–Zn oxide (Ga:Zn = 5:1)", "defect": "one added H", "method": "Plane-wave PAW DFT in VASP 6.6.1, with the potentials In_d, Ga_d_GW, Zn, O and H, at 450 eV, in a periodic amorphous cell of about 72 metal atoms, made self-consistent at the one k-point (¼, ¼, ¼). Each run begins with a rough one in PBEsol, which in a charged cell gives a BRMIX warning, as it starts from neutral atoms. Every run is a single point at a structure that r²SCAN relaxed in our DFT code, in a cell that a learned potential had quenched. A defect's structure is a minimum from a search about one site. It needn't be the lowest there, nor its charge the stable one. The cell has one defect for about 100 O, and a uniform background cancels any charge. Its O are matched to the perfect film's by the least movement, which also names any vacant site, and a distance from the defect is from the nearest of that site and its H. r²SCAN and LAK are meta-GGAs, and HSE06 is a screened hybrid. A shift is a core electron's binding energy, as XPS sees it, less its element's mean in the perfect cell. An initial-state shift has no hole, and is that of the depth of r²SCAN's 1s level, for the metals too. A shift with the hole comes from the cost in total energy of taking an electron from one atom's O 1s, In 3d, Ga 2p or Zn 2p shell and out of the cell, while the valence electrons relax, without spin, and the atoms and the other core electrons are held. That cost less the 1s level's depth is set against its mean over eight O, or two atoms of that metal, drawn at random from the perfect cell, and the difference is added to the initial-state shift. A defect's cell is aligned with the perfect one on the levels of the half of the atoms that lie furthest from the defect. The atoms described are any hydroxyl's O, the nearest metal to any H on metal and, where electrons are trapped, the nearby metal or pair of metals whose spheres gain most s electrons in r²SCAN. Beside an H, those must also match the metals that hold the electrons in our DFT code. If that leaves no O or no metal, the most changed one is added, which is that within 4 Å whose 1s level the defect moves most, up or down. In, Ga and Zn count as bonded to O within 2.65, 2.35 and 2.5 Å, and to H within 2.45, 2.2 and 2.25, and H to O within 1.3.", "film's_making": "The film is modelled by 8 cubic, periodic and stoichiometric cells of 174 atoms, with no surface and no hydrogen of their own. A learned potential cooled each from a melt, at 10 K/ps from 1,900 to 700 K, at no pressure. r²SCAN relaxed the cells to zero pressure, though a cube keeps a shear stress of about 1 GPa, and aged them: it put a vacancy (neutral, and +2) or a proton at each O, or a hydride beside each metal atom, relaxed, undid that and relaxed again, and kept any form that was over 0.04 eV lower with no O–O or metal–metal bond. A wider search can still find lower ones. A sputtered or ALD film isn't made so, and its structure may differ.", "known_errors": "An initial-state shift can have the wrong sign beside a defect: in our first 450 or so defects, r²SCAN's hole added 0.4 to 1.0 eV at a hydroxyl, and took 0.3 to 1.0 eV from a metal with trapped electrons, 0.2 ± 0.1 from a hydride's metal and 0.1 ± 0.2 from an O beside a vacancy. Beside a charged defect that was alone, with no free carriers, the shifts would be roughly 0.2 eV higher for each positive charge and lower for each negative one, which can be 100% of them, and that isn't added. The few drawn atoms leave the zero of the shifts with a hole unsure by about 0.04 eV, or 8% of a shift of 0.5 eV. In five defects' cells, a cutoff of 600 eV or four k-points moved r²SCAN's shifts by at most 0.01 eV, or 2% of their mean size. Between gases, such shifts were within about 5% of those of PySCF with all electrons, though each metal had only two or three gases. No larger cell was tried, and no second code has repeated a film.", "lab_check": "Against hydroxyls' measured O 1s shifts in eight crystalline hydroxides and oxyhydroxides, r²SCAN's were 14% (0.16 eV) off on average, mostly too small, which passes our bar of 25%. LAK's and HSE06's were 12% off. In amorphous InGaZnO₄, ZnGa₂O₄ and ZnAl₂O₄, seven separations of O 1s from a metal's line, less the same in that metal's own oxide, were 92% (0.23 eV) off in r²SCAN, which misses that bar, though the sources themselves scatter by 0.1 to 0.3 eV. The shifts of metal–metal bonds in GaSe and InSe had the right sign and were 33% too small, but are too few for a test. No shift at a vacancy or a hydride was checked.", "series": "XPS shifts: added H atoms in amorphous Ga–Zn oxide (Ga:Zn = 5:1)", "cell": {"name": "cell 1, site 122", "atoms_with_no_defect": "Ga60 Zn12 O102", "side_Å": 12.77, "film's_density_g/cm³": 5.2}, "charge": "−1", "hydrogen_is": "H on metal", "atoms_within_4_Å_of_the_defect_or_described_below,_by_their_numbers_in_this_cell,_xyz_in_Å": "H 174: 0.00 0.00 0.00; Ga 0: -0.09 0.60 1.43; O 161: 0.26 -2.35 0.07; Ga 22: 1.03 -1.61 -1.51; O 122: -0.87 2.27 0.38; O 97: 1.44 0.10 -2.22; O 116: 0.50 -1.00 2.42; Ga 58: 1.72 -1.91 1.37; O 159: 2.50 1.45 0.84; Ga 26: -2.16 1.92 -0.90; O 162: 2.65 -1.49 -0.38; O 111: -1.76 0.91 2.35; Zn 61: 0.48 1.73 -2.58; Ga 38: -1.27 -2.79 0.98; O 91: -0.51 -1.79 -2.68; O 142: -1.56 1.30 -2.57; O 139: 0.73 1.49 2.96; O 99: -2.63 -1.61 1.46; O 144: -3.37 0.59 -0.33; Ga 39: -3.15 0.17 1.47; Ga 12: 3.57 -0.01 0.41; Ga 6: -1.95 -0.54 -3.22; O 135: 1.34 3.21 -1.56; Zn 64: 0.31 3.91 0.22; O 160: 3.29 -0.99 2.04", "about_this_form": ["This form came from a search for H on metal, which usually isn't the lowest at this charge: in r²SCAN a hydroxyl beside a metal–metal bond is often lower."], "atoms": [{"line": "O 1s of atom 159", "is": "the most changed O within 4 Å", "neighbours_(and_how_many_O_each_metal_has)": "Ga at 1.86 Å (5 O), Ga at 1.89 Å (5 O), Zn at 1.98 Å (5 O)", "from_the_defect_Å": 3.01, "in_the_perfect_film": "Ga at 1.95 Å (5 O), Ga at 1.97 Å (5 O), Ga at 2.09 Å (5 O), Zn at 2.21 Å (5 O)", "moved_from_there_Å": 0.35, "initial-state_shift_in_r²SCAN_eV": -0.53, "of_which_the_change_from_the_perfect_film_eV": -0.63, "shift_with_the_hole_eV": {"r²SCAN": -0.61, "LAK": -0.62, "HSE06": -0.65}}, {"line": "Ga 2p of atom 0", "is": "the nearest metal to an H on metal", "neighbours": "O at 1.94, 1.94, 1.97 and 2.11 Å; H at 1.55 Å; nearest metal Ga at 2.88 Å", "from_the_defect_Å": 1.55, "in_the_perfect_film": "O at 1.87, 1.89, 1.96, 1.98 and 2.09 Å; nearest metal Ga at 2.88 Å", "moved_from_there_Å": 0.39, "initial-state_shift_in_r²SCAN_eV": -0.08, "of_which_the_change_from_the_perfect_film_eV": -0.63, "shift_with_the_hole_eV": {"r²SCAN": -0.28, "LAK": -0.23, "HSE06": -0.31}}], "other_atoms_within_4_Å": {"columns": "the atom (and its neighbours), its distance from the defect in Å, its initial-state shift in r²SCAN, and the change in that from the perfect film, in eV", "rows": ["O 161 (Ga3) 2.36 -0.15 -0.31", "Ga 22 (5 O) 2.44 0.02 0.00", "O 122 (Ga3Zn, was Ga2Zn2) 2.46 -0.23 -0.53", "O 97 (Ga2Zn) 2.64 -0.21 -0.04", "O 116 (Ga3) 2.67 -0.45 -0.58", "Ga 58 (5 O) 2.91 -0.12 -0.22", "Ga 26 (4 O) 3.03 0.18 -0.12", "O 162 (Ga3) 3.06 0.00 -0.04", "O 111 (Ga3) 3.08 -0.04 -0.37", "Zn 61 (4 O, was 5 O) 3.15 0.07 0.08", "Ga 38 (4 O) 3.22 0.30 -0.08", "O 91 (Ga3Zn) 3.26 0.12 -0.09", "O 142 (Ga3Zn) 3.27 0.84 0.12", "O 139 (Ga3, was Ga4) 3.39 0.06 -0.26", "O 99 (Ga3) 3.41 0.25 -0.10", "O 144 (Ga3) 3.43 0.73 -0.08", "Ga 39 (4 O) 3.48 0.23 -0.08", "Ga 12 (5 O) 3.60 -0.46 -0.34", "Ga 6 (5 O) 3.81 0.02 0.01", "O 135 (GaZn3) 3.81 0.11 0.02", "Zn 64 (5 O) 3.93 -0.44 -0.46", "O 160 (Ga3) 4.00 -0.36 -0.10"]}, "initial-state_shifts_in_r²SCAN_of_the_cell's_102_O": {"mean_change_from_the_perfect_film_of_the_14_within_4_Å_eV": -0.21, "greatest_eV": {"here": 0.93, "at_the_same_sites_in_the_perfect_film": 0.94}, "number_over_+0.8_eV": {"here": 3, "at_the_same_sites_in_the_perfect_film": 3}}, "rough_addition_to_the_shifts_beside_the_defect_if_it_were_alone,_with_no_background_or_free_carriers,_as_a_point_charge_in_the_film's_calculated_static_permittivity_eV": -0.24, "mean_seconds_for_one_hole_on_16_vCPUs,_with_the_last_two_starting_from_r²SCAN's_orbitals": {"the start in PBEsol": 272, "r²SCAN": 377, "LAK": 410, "HSE06": 3257}, "run_times": ["r²SCAN ground state, with core levels and field gradients, in VASP, 2 runs (174 to 175 atoms): 505 to 551 s each on 16 vCPUs (Intel Xeon).", "single points with a core hole in r²SCAN, then LAK, then HSE06, in VASP, 2 runs (175 atoms): 3,726 to 4,910 s each on 16 vCPUs (AMD EPYC).", "LAK ground state, with core levels and field gradients, in VASP (175 atoms): 889 s on 16 vCPUs (AMD EPYC).", "HSE06 ground state, with core levels and field gradients, in VASP (175 atoms): 4,365 s on 16 vCPUs (AMD EPYC)."]}